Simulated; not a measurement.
{"material": "amorphous Nb₅₃La₄₇ oxide", "family": "optical oxide films and glasses", "design": {"base": "Nb", "second": "La", "second_percent": 47, "third": null, "third_percent": 0, "fourth": null, "fourth_percent": 0}, "nominal_atomic_percent": {"La": 15.51, "Nb": 17.49, "O": 67.0}, "method": "One cell of this glass, which learned potentials quenched from the melt and DFT then relaxed. One cell's values scatter about the glass's. Springs kept the hot anions from pairing. So fast a quench leaves more disorder than a real glass has, and the composition may really crystallise or unmix. VASP then calculated the cells in r²SCAN+rVV10 at one k-point, without spin. A cell counts as relaxed if no force is over 0.15 eV/Å. A learned potential proposes how the ions follow a strain or a field, and directions in which it slides are pinned. That can leave one cell's modulus a fifth too high. The moduli are Voigt's averages, an upper bound. Neighbours are counted within 1.32 times the cation's usual distance to its three nearest anions, and their means are over the cations. The mean bond length averages each kind of bond's median. The formation energy is from the elements' crystals and molecules, whose runs had their own cutoff and k-meshes, with no correction. The electrons' responses are plain r²SCAN's. The spectrum is of independent electrons on a finer mesh, with the empty bands raised by HSE06's shift. Tauc's line is fitted where α is 30,000 to 200,000 per cm, and no gap is given where it ends well below the cells' lowest transitions. The index is at 633 nm, from ε∞ in a finite field, with that spectrum's dispersion.", "check_against_measurements": {"summary": "Against measurements on dense films and bulk glasses of oxides and oxynitrides, this method's mean error, and its root-mean-square error in a change, were: density 1% low and 5% (45 cases); Young's modulus 18% low and 21% (29 cases); index 1% high and 3% (34 cases); dielectric constant κ 3% low and 37% (76 cases); Tauc gap 13% low and 23% (31 cases, and 1 with no value). Over amorphous materials of all sorts, they were 1% high and 2% for 50 bond lengths, and 1% high and 13% for 53 coordination numbers. No formation energy or thermal conductivity was compared.", "properties": {"density": {"bar": "met", "least_change_taken_as_resolved": "12%"}, "Young's modulus": {"bar": "missed, with an error in a change of 21% (23% among films), against a bar of 11% and 64% for predicting no change", "least_change_taken_as_resolved": "26%"}, "refractive index": {"bar": "missed, with an error in a change of 4.1% among films, against a bar of 3.5% and 19% for predicting no change", "least_change_taken_as_resolved": "7%"}, "dielectric constant κ": {"bar": "missed, with an error in a change of 37% (45% among films), against a bar of 15% and 90% for predicting no change", "least_change_taken_as_resolved": "57%"}, "Tauc gap": {"bar": "missed, with an error in a change of 23%, against a bar of 9% and 39% for predicting no change", "least_change_taken_as_resolved": "26%"}, "mean bond length": {"bar": "missed, with an error in a change of 2.7% among films, against a bar of 2% and 22% for predicting no change", "least_change_taken_as_resolved": "4%"}, "mean coordination number": {"bar": "missed, with an error in a change of 13% (15% among films), against a bar of 10% and 69% for predicting no change", "least_change_taken_as_resolved": "17%"}}}, "known_limit": "In the comparison with measurements, five of nine films with much La or Zr had a calculated κ of 1.6 to 1.8 times the measured one, though two of LaLuO₃ had a third too little. So a rise in κ that comes from adding either may not be real.", "atoms_in_the_cell": {"La": 16, "Nb": 18, "O": 69}, "density_g_per_cm3": 5.551, "youngs_modulus_gpa": 82.586, "mean_coordination": 6.529, "mean_bond_length_angstrom": 2.257, "formation_energy_ev_per_atom": -3.346, "static_dielectric_constant": 27.746, "refractive_index": 2.136, "tauc_gap_ev": 4.681, "bulk_modulus_gpa": 76.657, "shear_modulus_gpa": 31.272, "electronic_dielectric_constant": 4.378, "hse06_gap_between_levels_at_gamma_ev": 4.454, "failures": [], "structure_from_the_learned_potential": {"cubic_cell_side_angstrom": 11.486, "positions_angstrom": {"La": [[6.894, 9.879, 11.383], [10.182, 3.734, 4.295], [0.525, 5.742, 1.154], [7.503, 3.267, 1.35], [4.537, 9.033, 5.077], [10.783, 9.783, 11.294], [3.65, 8.754, 9.467], [0.669, 9.132, 6.997], [8.736, 4.892, 8.245], [3.833, 3.763, 7.074], [3.823, 3.798, 2.694], [8.974, 7.837, 5.153], [1.346, 1.019, 4.768], [2.093, 0.412, 1.032], [5.111, 5.499, 10.94], [6.43, 1.008, 6.322]], "Nb": [[9.619, 0.026, 5.744], [6.197, 6.906, 2.511], [8.405, 1.243, 9.464], [6.86, 4.72, 5.147], [1.265, 9.137, 3.717], [8.747, 9.125, 8.551], [3.57, 0.215, 7.879], [3.285, 8.69, 1.159], [4.884, 0.47, 2.764], [4.846, 1.462, 10.475], [2.193, 3.749, 10.349], [6.171, 7.421, 7.603], [8.441, 11.195, 2.811], [1.905, 5.688, 4.845], [8.629, 6.625, 11.439], [10.806, 2.212, 1.059], [0.197, 6.892, 9.489], [0.419, 4.217, 7.093]], "O": [[8.672, 8.415, 10.6], [1.12, 5.404, 10.305], [2.056, 5.373, 6.8], [6.71, 8.334, 5.975], [5.602, 3.009, 11.178], [5.722, 2.145, 2.663], [4.799, 10.757, 6.945], [10.145, 3.56, 6.923], [9.227, 2.131, 10.85], [11.349, 0.492, 0.273], [9.923, 3.796, 1.782], [9.002, 10.105, 1.379], [0.139, 7.606, 11.265], [6.648, 10.946, 2.215], [3.189, 1.464, 2.988], [4.612, 0.579, 0.673], [4.773, 9.266, 0.124], [3.491, 4.53, 4.835], [9.837, 5.983, 10.12], [10.734, 8.623, 8.966], [4.267, 11.135, 9.656], [9.621, 6.516, 1.449], [8.513, 5.42, 5.745], [0.421, 2.01, 2.511], [0.97, 3.261, 5.518], [2.085, 9.719, 0.076], [4.79, 1.813, 8.464], [9.183, 10.847, 9.63], [8.293, 7.312, 7.962], [10.378, 1.468, 4.822], [11.469, 5.592, 5.135], [7.747, 2.675, 8.512], [4.675, 7.926, 2.68], [0.717, 10.679, 2.886], [3.648, 4.445, 9.372], [5.166, 11.361, 4.482], [5.927, 3.231, 5.848], [6.818, 0.669, 10.298], [11.432, 11.215, 6.27], [7.898, 0.569, 4.662], [9.023, 1.317, 2.074], [9.395, 10.193, 4.197], [6.813, 7.364, 0.74], [7.586, 5.066, 11.106], [6.214, 5.574, 7.167], [4.412, 8.004, 7.222], [1.681, 7.678, 8.672], [3.525, 10.29, 2.435], [7.621, 7.724, 3.324], [7.757, 3.899, 3.733], [1.708, 5.041, 3.016], [9.443, 9.542, 6.804], [1.663, 7.989, 2.23], [5.754, 5.11, 1.818], [2.49, 7.447, 4.757], [0.55, 3.197, 0.033], [2.239, 10.035, 5.109], [3.335, 7.133, 0.09], [5.816, 5.974, 4.313], [5.629, 7.26, 9.458], [11.366, 8.475, 4.724], [2.901, 1.905, 10.557], [2.996, 1.491, 6.573], [11.055, 5.839, 7.914], [2.193, 10.463, 8.168], [1.309, 3.323, 8.493], [2.988, 4.337, 0.487], [6.939, 9.467, 8.674], [8.635, 0.594, 7.287]]}}, "structure_relaxed_by_dft": {"cubic_cell_side_angstrom": 11.436, "positions_angstrom": {"La": [[6.863, 9.844, 11.332], [10.105, 3.743, 4.248], [0.512, 5.69, 1.127], [7.457, 3.262, 1.324], [4.512, 9.006, 5.053], [10.739, 9.702, 11.309], [3.635, 8.74, 9.446], [0.692, 9.16, 6.979], [8.667, 4.841, 8.258], [3.811, 3.775, 7.051], [3.82, 3.82, 2.719], [9.053, 7.704, 5.172], [1.333, 1.058, 4.713], [2.082, 0.415, 1.024], [5.093, 5.499, 10.884], [6.414, 1.002, 6.347]], "Nb": [[9.595, 0.006, 5.695], [6.188, 6.839, 2.525], [8.391, 1.239, 9.393], [6.81, 4.701, 5.142], [1.291, 9.13, 3.699], [8.731, 9.107, 8.496], [3.527, 0.26, 7.854], [3.27, 8.631, 1.189], [4.86, 0.479, 2.773], [4.848, 1.434, 10.442], [2.196, 3.713, 10.312], [6.162, 7.418, 7.563], [8.384, 11.16, 2.806], [1.823, 5.684, 4.826], [8.585, 6.615, 11.385], [10.743, 2.203, 1.019], [0.217, 6.864, 9.422], [0.394, 4.146, 7.109]], "O": [[8.62, 8.38, 10.523], [1.144, 5.367, 10.214], [1.977, 5.361, 6.771], [6.7, 8.29, 5.928], [5.567, 2.998, 11.152], [5.706, 2.134, 2.665], [4.735, 10.729, 6.919], [10.086, 3.46, 6.983], [9.232, 2.214, 10.706], [11.278, 0.486, 0.251], [9.877, 3.804, 1.751], [8.94, 10.019, 1.4], [0.213, 7.569, 11.199], [6.596, 10.864, 2.224], [3.165, 1.471, 2.979], [4.603, 0.555, 0.693], [4.755, 9.215, 0.164], [3.392, 4.493, 4.838], [9.823, 5.969, 10.091], [10.708, 8.592, 8.937], [4.32, 11.07, 9.614], [9.605, 6.548, 1.432], [8.495, 5.339, 5.754], [0.426, 2.022, 2.467], [0.894, 3.308, 5.454], [2.084, 9.678, 0.088], [4.756, 1.823, 8.429], [9.14, 10.788, 9.616], [8.296, 7.281, 7.917], [10.309, 1.457, 4.733], [11.319, 5.66, 5.035], [7.637, 2.595, 8.394], [4.689, 7.905, 2.703], [0.688, 10.648, 2.853], [3.645, 4.443, 9.331], [5.165, 11.312, 4.483], [5.88, 3.201, 5.801], [6.82, 0.692, 10.293], [11.394, 11.253, 6.283], [7.848, 0.572, 4.622], [8.959, 1.31, 1.978], [9.356, 10.137, 4.181], [6.801, 7.343, 0.761], [7.552, 5.051, 10.981], [6.199, 5.547, 7.148], [4.396, 7.978, 7.194], [1.698, 7.643, 8.595], [3.463, 10.214, 2.491], [7.67, 7.475, 3.377], [7.696, 3.915, 3.692], [1.685, 5.045, 2.992], [9.479, 9.481, 6.758], [1.64, 7.936, 2.228], [5.744, 5.073, 1.784], [2.476, 7.431, 4.741], [0.532, 3.187, 11.411], [2.227, 10.037, 5.118], [3.333, 7.078, 0.107], [5.675, 5.864, 4.277], [5.648, 7.28, 9.434], [11.346, 8.477, 4.72], [2.893, 1.859, 10.496], [2.969, 1.511, 6.518], [10.987, 5.781, 7.874], [2.155, 10.47, 8.226], [1.347, 3.232, 8.439], [2.971, 4.283, 0.506], [6.916, 9.449, 8.552], [8.603, 0.522, 7.264]]}}, "run_times": ["melt and quench on the learned potential PET-MAD-S 1.6 (with VASP's single points, to correct its pressure), 6 runs (97 to 103 atoms): 6,158 to 10,362 s each on 4 vCPUs (AMD EPYC, Intel Xeon).", "r²SCAN+rVV10 relaxation in VASP, 6 runs (97 to 103 atoms): 708 to 4,243 s each on 16 vCPUs (AMD EPYC, Intel Xeon).", "r²SCAN response to a field in VASP, 4 runs (97 to 103 atoms): 2,148 to 6,552 s each on 16 vCPUs (AMD EPYC, Intel Xeon).", "r²SCAN+rVV10 force constants in VASP, 4 runs (97 to 103 atoms): 773 to 2,411 s each on 16 vCPUs (AMD EPYC, Intel Xeon).", "r²SCAN+rVV10 elastic constants in VASP, 6 runs (97 to 103 atoms): 1,531 to 2,876 s each on 16 vCPUs (AMD EPYC, Intel Xeon).", "HSE06 levels in VASP, 4 runs (97 to 103 atoms): 350 to 638 s each on 16 vCPUs (AMD EPYC).", "r²SCAN optical spectrum in VASP, 4 runs (97 to 103 atoms): 831 to 1,897 s each on 16 vCPUs (AMD EPYC, Intel Xeon).", "r²SCAN response to a field in VASP (again, by damped steps, as the Born charges had missed their sum rule) (103 atoms): 3,616 s on 16 vCPUs (Intel Xeon)."]}